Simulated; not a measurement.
{"formula": "CaPtAl", "space_group": "Pnma", "property": "relaxed structure and formation energy", "method": {"name": "r²SCAN", "program": "our DFT code", "known_error": "On alloys and other crystals with few anions or none in our tests, it missed measured formation enthalpies by 0.05 eV per atom and volumes by 1.5% on average."}, "notes": ["A learned potential took the relaxation's first steps, and DFT finished it. No distortion of lower symmetry was looked for, except any that an order of spins or orbitals brings, so the crystal may be unstable against one.", "The values with spin–orbit coupling rest on a further run, with no atom moved. All the others leave it out. In our tests on six compounds, our DFT code and VASP differed by 0.01 eV per atom on average in the coupling's effect on the formation energy.", "The hull is built from a list of measured and predicted phases of these elements, in the same method. Most of those were relaxed by a learned potential and then loosely by DFT, which in a few left the potential's cell as it was.", "In our tests the cohesive energies of 22 transition metals missed by 0.4 eV per atom on average, and a compound carries its elements' errors in proportion.", "The states at the Fermi level are averaged over about 0.1 eV.", "The formation energy is relative to fcc Ca, fcc Pt and fcc Al."], "structure": {"cell": {"a": 7.143, "b": 4.276, "c": 7.815}, "sites": [["Ca", "4c", 0.0247, 0.25, 0.1753], ["Pt", "4c", 0.2865, 0.25, 0.8802], ["Al", "4c", 0.1409, 0.25, 0.5626]], "relaxed_in": "r²SCAN", "before_relaxation": {"source": "a measured one from the Crystallography Open Database", "space_group": "Pnma", "cell": {"a": 7.158, "b": 4.285, "c": 7.754}, "sites": [["Ca", "4c", 0.0204, 0.25, 0.1766], ["Pt", "4c", 0.2893, 0.25, 0.8836], ["Al", "4c", 0.1446, 0.25, 0.5654]]}}, "values": {"formation_energy_eV_per_atom": -1.035, "energy_above_hull_meV_per_atom": 0, "cohesive_energy_eV_per_atom": 4.82, "band_gap_eV": 0.0, "states_at_fermi_level_per_eV_per_atom": 0.42, "unenhanced_sommerfeld_coefficient_mJ_per_K2_per_mol_of_atoms": 0.99, "density_g_per_cm3": 7.29, "volume_Å3_per_atom": 19.9, "magnetic_order": "none", "formation_energy_with_spin_orbit_eV_per_atom": -1.016, "band_gap_with_spin_orbit_eV": 0.0, "states_at_fermi_level_with_spin_orbit_per_eV_per_atom": 0.43, "dimensions_of_bonding": 3, "is_polar": false, "nearest_neighbours_Å": {"Pt–Al": 2.57, "Ca–Pt": 2.97}, "neighbours": {"Ca": "5 Pt (1 at 2.97, 2 at 2.99 and 2 at 3.11 Å), 6 Al at 3.14 to 3.32 Å and 2 Ca at 3.49 Å", "Pt": "4 Al (1 at 2.57, 2 at 2.62 and 1 at 2.69 Å) and 5 Ca (1 at 2.97, 2 at 2.99 and 2 at 3.11 Å)", "Al": "4 Pt (1 at 2.57, 2 at 2.62 and 1 at 2.69 Å), 2 Al at 3.10 Å and 6 Ca at 3.14 to 3.32 Å [distorted cuboctahedron]"}, "lowest_mixture_of_other_formulas": [{"formula": "Ca2Pt2Al", "space_group": "C2/c", "share_of_atoms": 0.556, "formation_energy_eV_per_atom": -1.086, "structure_is_from": "the Materials Project"}, {"formula": "CaPtAl2", "space_group": "Cmcm", "share_of_atoms": 0.444, "formation_energy_eV_per_atom": -0.933, "structure_is_by_analogy": true}], "energy_above_that_mixture_meV_per_atom": -17}, "measured": ["Measured at an unlisted temperature: a = 7.158 Å, b = 4.285 Å and c = 7.754 Å (Tsobnang et al., Acta Crystallographica E, 2011; COD 2230981). The relaxed volume is 0.4% larger. In the measured cell, the relaxed fractional coordinates put every atom within 0.04 Å of its measured place.", "Measured: volume 19.82 Å³/atom (293 K, diffraction)."], "notes_on_the_results": {"notes": ["Learned potentials relaxed some other structures of this formula and put them higher, and DFT didn't calculate them, so one may still be lower. The nearest is in space group Pbcm, and is estimated to lie about 10 meV per atom higher.", "The relaxed crystal is itself among the listed phases, one from the Materials Project, and the Materials Project or the COD lists a sample in its space group.", "No lower state came from starting with parallel spins."]}, "run_times": {"relaxation_and_ground_state": ["Our DFT code, r²SCAN single point, 4 runs (12 atoms): from 6 s (144 k-points, light settings) to 34 s (144 k-points, spin-polarised, light settings) on 4 vCPUs (AMD EPYC), summing to 75 s.", "Our DFT code, r²SCAN single point (12 atoms, 400 k-points): 5 s on 16 vCPUs (AMD EPYC).", "Our DFT code, r²SCAN relaxation (12 atoms, 168 k-points, 6 steps): 23 s on 16 vCPUs (AMD EPYC).", "Our DFT code, r²SCAN single point with band energies (12 atoms, 180 k-points, bands at 184 k-points): 8 s on 16 vCPUs (AMD EPYC).", "Our DFT code, r²SCAN single point with density of states (12 atoms, 108 k-points, 864-point k-mesh for the density of states): 9 s on 16 vCPUs (AMD EPYC).", "Our DFT code, r²SCAN+SOC single point with density of states (12 atoms, 108 k-points, 864-point k-mesh for the density of states): 3.6 min on 16 vCPUs (Intel Xeon).", "Together these used 75 vCPU-minutes."]}}